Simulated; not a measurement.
{"formula": "Ti6GaSb", "space_group": "Pm-3", "property": "relaxed structure and formation energy", "method": {"name": "r²SCAN", "program": "dft", "known_error": "On alloys and other crystals with few anions or none in our tests, it missed measured formation enthalpies by 0.05 eV per atom and volumes by 1.5% on average. Its competing phases and elements may have used any of our builds. Put on one zero, their energies agreed within 0.13 meV per atom in nine of ten, but about one magnetic run in fifty ended in another state."}, "notes": ["A learned potential took the relaxation's first steps, and DFT finished it. No distortion of lower symmetry was looked for, except any that an order of spins or orbitals brings, so the crystal may be unstable against one.", "The values with spin–orbit coupling rest on a further run, with no atom moved and the spins started along c. All the others leave it out.", "The hull is built from a list of measured and predicted phases of these elements, in the same method. Most of those were relaxed by a learned potential and then loosely by DFT, which in a few left the potential's cell as it was.", "In our tests the cohesive energies of 22 transition metals missed by 0.4 eV per atom on average, and a compound carries its elements' errors in proportion.", "The states at the Fermi level are averaged over about 0.1 eV.", "The formation energy is relative to ω-Ti (lower in r²SCAN than its usual form), α-Ga and rhombohedral Sb.", "Our list of phases has no other structure of this formula, so none was compared.", "r²SCAN can give a metal moments that are too large, or that the real one lacks, and can choose the wrong order."], "caution": "Some of these results are doubtful; see the notes after them.", "values": {"formation_energy_eV_per_atom": -0.377, "energy_above_hull_meV_per_atom": 18, "cohesive_energy_eV_per_atom": 4.56, "band_gap_eV": 0.0, "states_at_fermi_level_per_eV_per_atom": 0.97, "unenhanced_sommerfeld_coefficient_mJ_per_K2_per_mol_of_atoms": 2.29, "density_g_per_cm3": 5.83, "volume_Å3_per_atom": 17.04, "magnetic_order": "antiferromagnetic", "kind_of_order_is_decided_in_this_method": true, "net_moment_μB_per_formula_unit": 0.0, "formation_energy_with_spin_orbit_eV_per_atom": -0.376, "band_gap_with_spin_orbit_eV": 0.0, "states_at_fermi_level_with_spin_orbit_per_eV_per_atom": 0.97, "dimensions_of_bonding": 3, "is_polar": false, "nearest_neighbours_Å": {"Ti–Ti": 2.52, "Ti–Ga": 2.86, "Ti–Sb": 2.89}, "neighbours": {"Ti": "10 Ti (1 at 2.52, 1 at 2.63 and 8 at 3.15 Å), 2 Ga at 2.86 Å and 2 Sb at 2.89 Å", "Ga": "12 Ti at 2.86 Å [icosahedron]", "Sb": "12 Ti at 2.89 Å [icosahedron]"}, "lowest_mixture_of_other_formulas": [{"formula": "Ti5GaSb2", "space_group": "I4/mcm", "share_of_atoms": 0.5, "formation_energy_eV_per_atom": -0.617, "structure_is_from": "OQMD"}, {"formula": "Ti3Ga", "space_group": "P6_3/mmc", "share_of_atoms": 0.25, "formation_energy_eV_per_atom": -0.346, "structure_is_from": "the Materials Project"}, {"formula": "Ti", "share_of_atoms": 0.25}], "energy_above_that_mixture_meV_per_atom": 18}, "structure": {"cell": {"a": 5.147}, "sites": [["Ti", "6f", 0.2444, 0, 0.5], ["Ga", "1a", 0, 0, 0], ["Sb", "1b", 0.5, 0.5, 0.5]], "relaxed_in": "r²SCAN", "before_relaxation": {"source": "a calculated one from the Open Quantum Materials Database", "space_group": "Pm-3", "cell": {"a": 5.131}, "sites": [["Ti", "6f", 0.2438, 0, 0.5], ["Ga", "1a", 0, 0, 0], ["Sb", "1b", 0.5, 0.5, 0.5]]}}, "notes_on_the_results": {"notes": ["The relaxed crystal is itself among the listed phases, one from OQMD.", "In its magnetic order, a distortion strains the crystal by up to 0.4%, which is averaged out in the structure that is given."]}, "run_times": {"relaxation_and_ground_state": ["The learned potential PET-MAD, first guess at the structure, which DFT may not use (8 atoms): 16 s on 4 vCPUs (AMD EPYC).", "r²SCAN single point, 7 runs (8 atoms): from 7 s (432 k-points, light settings) to 45 s (432 k-points, spin-polarised, light settings) on 4 vCPUs (AMD EPYC), summing to 2.2 min.", "r²SCAN single point, 7 runs (spin-polarised): from 11 s (8 atoms, 432 k-points, light settings) to 41 s (16 atoms, 432 k-points) on 16 vCPUs (AMD EPYC), summing to 2.0 min.", "r²SCAN relaxation, 2 runs (spin-polarised, 5 steps): 8 s (8 atoms, 250 k-points) and 26 s (16 atoms, 144 k-points) on 16 vCPUs (AMD EPYC).", "r²SCAN single point (8 atoms, 432 k-points, spin-polarised, light settings): 9.6 min on 4 vCPUs (AMD EPYC).", "r²SCAN single point with band energies (16 atoms, 432 k-points, bands at 154 k-points, spin-polarised): 62 s on 16 vCPUs (AMD EPYC).", "r²SCAN single point with density of states (16 atoms, 64 k-points, 512-point k-mesh for the density of states, spin-polarised): 24 s on 16 vCPUs (AMD EPYC).", "r²SCAN+SOC single point with density of states (16 atoms, 64 k-points, 512-point k-mesh for the density of states): 88 s on 16 vCPUs (AMD EPYC).", "Together these used 2.3 vCPU-hours."]}}